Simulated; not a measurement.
{"formula": "CaCdSn", "space_group": "P-62m", "property": "electric field gradients and quadrupole couplings", "method": {"name": "r²SCAN", "program": "dft", "known_error": "In our tests on 74 crystals, 83 quadrupole couplings of various elements lay typically 10% from the measured ones, and within 25% four times in five, though small ones can be far off."}, "notes": ["The gradients are for atoms at rest. Vzz is the tensor's principal value of largest size. A coupling is the size of eQVzz/h, for the isotope's tabulated quadrupole moment Q (Stone, IAEA, INDC(NDS)-0833, 2021). A site's number counts its element's sites in the structure's order.", "Spin–orbit coupling is left out, which can move the gradients at and beside Sn. In our tests it moved some heavy elements' by next to nothing, and Bi's in Bi₂Se₃ by over half.", "The remaining notes are on the crystal's structure and ground state.", "A real form can lie above another if it is made at high pressure or temperature. DFT can also misrank two forms, as r²SCAN puts rutile above anatase, and hcp Co above bcc."], "caution": "Some of these results are doubtful; see the notes after them.", "values": {"sites": {"Ca": {"Vzz_1e21_V_per_m2": 1.6, "asymmetry": 0.69, "Vzz_axis": "at right angles to c (towards a neighbouring Sn)", "isotope": "43Ca", "quadrupole_coupling_size_MHz": 1.58, "highest_NQR_line_MHz": 0.321}, "Cd": {"Vzz_1e21_V_per_m2": -3.49, "asymmetry": 0.28}, "Sn1": {"Vzz_1e21_V_per_m2": 10.4, "asymmetry": 0.0}, "Sn2": {"Vzz_1e21_V_per_m2": -18.6, "asymmetry": 0.0}}}, "structure": {"cell": {"a": 7.664, "c": 4.686}, "sites": [["Ca", "3f", 0.4251, 0, 0], ["Cd", "3g", 0.7478, 0, 0.5], ["Sn", "1a", 0, 0, 0], ["Sn", "2d", "1/3", "2/3", 0.5]], "relaxed_in": "r²SCAN", "starting_structure": "a calculated one from the Materials Project"}, "ground_state": {"method": "r²SCAN", "program": "dft", "energy_above_hull_meV_per_atom": 14, "magnetic_order": "none"}, "notes_on_the_results": {"notes": ["At Cd, Sn1 and Sn2, a coarser mesh of k-points may change the gradient by up to a quarter, or by 0.04 × 10²¹ V/m² where it is small.", "The remaining notes are on the crystal's structure and ground state.", "The crystal lies 14 meV per atom above another structure of this formula, one built by analogy with a form of CaHgSn, in space group P6_3mc."]}, "run_times": {"this_property": ["r²SCAN single point with electric field gradients (9 atoms, 2,178 k-points): 19 s on 16 vCPUs (AMD EPYC).", "r²SCAN single point with electric field gradients (9 atoms, 1,134 k-points): 58 s on 4 vCPUs (AMD EPYC).", "Together these used 8.9 vCPU-minutes."]}}